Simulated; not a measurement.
{"formula": "La2Ti2SiO9", "space_group": "C2/m", "property": "point defect", "of": {"defect": "P on Si's site"}, "method": {"name": "DD-RSH-CAM supercell at one k-point, with the atoms held where r²SCAN left them after a search in PBEsol, and corrected for its size", "program": "VASP 6.6.1, with our DFT code for the band gap and the permittivities, and pydefect 0.10.1 for the correction", "known_error": "Seventeen donors' levels were 0.19 eV from measured ones on average, but the six deeper than 0.1 eV were 0.4 off and the worst 1.7."}, "notes": ["Charges from +1 to −1 were calculated, in a supercell of 84 atoms whose images lie 9.6 Å apart. There, at one mean-value k-point, away from Γ, VASP relaxed eleven defect structures with PBEsol, and then, with r²SCAN, the best at each charge that the defect held. A relaxation stops, often at its first step in the second functional, once it is predicted to gain under 4 meV more in the first or 8 meV in the second, and that gain is counted. One that runs out of steps may have up to 50 meV left. The size correction (after Kumagai and Oba) uses a static permittivity of 26 to 40 by axis.", "VASP then ran DD-RSH-CAM on three of the defect's structures and on the perfect cell, with the atoms held. Those are the states that were stable in r²SCAN or might become so, and the hybrid hasn't tested any other charge. The valence-band top is the perfect cell's highest level, moved by r²SCAN's step from its k-point to the true top, and the gap of 5.5 eV is DD-RSH-CAM's by our DFT code. DD-RSH-CAM's share of exact exchange falls from 100% at short range to 22% at long range, which is the inverse of the crystal's electronic permittivity, and is half way between at 0.3 Å. Where a band edge is made of d levels whose shell isn't full, DD-RSH-CAM's gap can be far too wide: by 1 to 3 eV in the monoxides from MnO to NiO (Liu et al., 2020, J. Phys.: Condens. Matter 32, 015502). In our tests it is 0.7 eV too wide in TiO₂, whose shell is empty, and in LiCoO₂, whose cobalt has no moment, it is 6.5 eV where HSE06 gives 4.2.", "Only the nearest neighbours are listed, so longer bonds may be left out.", "The remaining notes are on the crystal's structure and ground state.", "In a wide-gap oxide of Ti, V, Nb, Ta, Mo or W, the gap in r²SCAN is typically 0 to 15% below the measured edge of absorption, by our tests."], "caution": "Some of these results are doubtful; see the notes after them.", "values": {"host_band_gap_eV": 5.54, "stable_charges": null, "transition_levels": [{"charges": "+1/0", "above_valence_band_eV": null, "below_conduction_band_eV": null}]}, "structure": {"cell": {"a": 17.025, "b": 5.744, "c": 7.66, "beta": 111.09}, "sites": [["La", "4i", 0.1057, 0, 0.6947], ["La", "4i", 0.2114, 0, 0.3042], ["Ti", "4g", 0, 0.2412, 0], ["Ti", "4i", 0.4187, 0, 0.5523], ["Si", "4i", 0.3382, 0, 0.0208], ["O", "4h", 0, 0.2783, 0.5], ["O", "4i", 0.0242, 0, 0.1779], ["O", "4i", 0.2451, 0, 0.8695], ["O", "4i", 0.3463, 0, 0.2368], ["O", "4i", 0.4726, 0, 0.814], ["O", "8j", 0.1169, 0.2576, 0.0126], ["O", "8j", 0.1605, 0.2604, 0.4819]], "relaxed_in": "r²SCAN", "starting_structure": "a measured one from the Crystallography Open Database"}, "ground_state": {"method": "r²SCAN", "program": "our DFT code", "energy_above_hull_meV_per_atom": 0, "magnetic_order": "none"}, "notes_on_the_results": {"notes": ["The study in r²SCAN has these doubts. An electron traps itself beside it by 0.72 eV, and in the perfect crystal by 0.62 eV, so the defect hardly binds it, and the energy and levels at a charge of 0 aren't counted. The hybrid ran only on its structures, so a level beside a charge of 0 isn't settled here either.", "As the Fermi level rises through the gap, the defect's charge seems to go from +1 to 0. (+1/0) isn't settled, and came out 4.49 eV above the valence-band top and 1.05 eV below the conduction-band bottom. No negative state was found to be stable in the gap (but no starting structure put a second electron into the first one's distortion).", "Counting from the valence-band top, the study from r²SCAN's energies, in HSE06's gap of 4.3 eV, has (+1/0) at 3.53 eV. That puts (+1/0) 0.72 eV below HSE06's conduction-band bottom. That study's energy at a charge of 0 isn't plain r²SCAN's, whose self-interaction tends to spread a carrier. The trapped electron's energy is taken from its orbital, as calculated in the same structure without that carrier. Not all of that study's levels are settled.", "At a charge of +1, it has 4 O at 1.51 to 1.56 Å, where Si had 4 O at 1.59 to 1.65 Å. At a charge of 0, with one unpaired electron and 89% of the atoms' spin on two Ti, it has 4 O at 1.51 to 1.56 Å, where Si had 4 O at 1.59 to 1.65 Å.", "At a charge of 0, DD-RSH-CAM leaves a force of 0.9 eV/Å, net of any in the perfect cell, on an atom, so that state might gain up to some tenths of an eV by relaxing. With self-interaction taken out, the study in r²SCAN traps an electron 0.72 eV from the conduction-band bottom, at a charge of 0. Methods can differ by half an eV or more on such a carrier, even on one structure."]}, "run_times": {"this_property": ["Our DFT code, r²SCAN DFPT permittivity and Born charges with their ground state (28 atoms, 36 k-points, further k-points of its own for the field's response): 30 s on 16 vCPUs (AMD EPYC).", "Our DFT code, RPA@r²SCAN dielectric matrix at one q-point with its ground state (28 atoms, 3 k-points, 1,458 empty bands, 150 eV screening cutoff): 51 s on 16 vCPUs (AMD EPYC).", "Our DFT code, DD-RSH-CAM single point (28 atoms, 16 k-points): 93 s on 16 vCPUs (AMD EPYC).", "Our DFT code, DD-RSH-CAM's screened stand-in single point with band energies (28 atoms, 16 k-points, bands at 2 k-points): 2.3 min on 16 vCPUs (AMD EPYC).", "Our DFT code, r²SCAN single point (28 atoms, 36 k-points): 7 s on 16 vCPUs (AMD EPYC).", "Our DFT code, HSE06 single point with band energies (28 atoms, 16 k-points, bands at 2 k-points): 2.2 min on 16 vCPUs (AMD EPYC).", "Our DFT code, r²SCAN single point with band energies (28 atoms, 60 k-points, bands at 4 k-points): 20 s on 4 vCPUs (AMD EPYC 9R45).", "Our DFT code, r²SCAN DFPT Γ-point phonons, permittivity and Born charges with their ground state (28 atoms, 36 k-points, further k-points of its own for the field's response): 93 s on 16 vCPUs (AMD EPYC).", "pydefect, finite-size charge corrections, 16 runs: 2 to 3 s each on 4 vCPUs, summing to 39 s.", "Its runs, timed or not, include those on the perfect crystal, and the semilocal search for the defect's structures."]}}